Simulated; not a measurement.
{"formula": "NbMnP2", "space_group": "Pnma", "property": "Bader charges", "method": {"name": "r²SCAN, with Bader's analysis of the density", "program": "our DFT code", "known_error": "In our tests on over 100 crystals, our DFT code's and VASP's mean charges of an element differed by 0.01 e in the median, and by about 0.3 e at most, in perchlorates, where our DFT code's match a calculation with all the electrons."}, "notes": ["Sites are numbered by element in the order of the structure's list, and are given only where an element's atoms differ by 0.05 e or more.", "A Bader charge is not an oxidation state: in a salt it's usually smaller, and in an alloy it also counts how the atoms share the space.", "Our own script averages the atoms' charges, and gives any maximum of the density on a bond between two like atoms of a non-metal or metalloid to those atoms.", "Electrons between the atoms, as in an electride, count as an atom's unless the density has a maximum there.", "The remaining notes are on the crystal's structure and ground state.", "r²SCAN can give a metal moments that are too large, or that the real one lacks, and can choose the wrong order."], "caution": "The crystal's structure or ground state is in some doubt; see the notes after the results.", "values": {"mean_charges_e": {"Nb": 1.34, "Mn": 0.71, "P": -1.02}, "charges_of_unlike_sites_e": {"P1": -1.07, "P2": -0.97}, "mean_basin_volumes_Å3": {"Nb": 13.1, "Mn": 10.5, "P": 17.6}}, "structure": {"cell": {"a": 5.645, "b": 3.37, "c": 12.329}, "sites": [["Nb", "4c", -0.0013, 0.25, 0.1685], ["Mn", "4c", 0.009, 0.25, 0.4102], ["P", "4c", 0.1632, 0.25, 0.6965], ["P", "4c", 0.2045, 0.25, 0.961]], "relaxed_in": "r²SCAN", "starting_structure": "a calculated one from the Alexandria database"}, "ground_state": {"method": "r²SCAN", "program": "our DFT code", "energy_above_hull_meV_per_atom": 42, "magnetic_order": "antiferromagnetic"}, "notes_on_the_results": {"notes": ["The remaining notes are on the crystal's structure and ground state.", "Against the structure on which the magnetic orders were first compared, the lowest one's relaxation strains the crystal by up to 1.4% and shifts atoms by up to 0.09 Å."]}, "run_times": {"this_property": ["Our DFT code, r²SCAN single point with Bader charges (16 atoms, 384 k-points, spin-polarised): 1.8 min on 16 vCPUs (Intel Xeon)."]}}